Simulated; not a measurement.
{"series": "The resistance of grain boundaries in W (bcc): symmetric tilt about [-111]", "what_changes": "the tilt angle, which is 0° on (110). A member keeps its usual name, which may be another description of the same boundary.", "about": "These values are gathered from the members' own records, and the series may have further members that aren't given here. A pair of members is compared in the methods that have both. The methods disagree on it if two put it in opposite orders, each by more than any stated margin, and it's otherwise too close to tell if one is within that margin. Signs are counted likewise. A percentage is null where the mean size is within the margin. Agreement between methods doesn't show that they're right.", "quantities": [{"quantity": "the specific resistance at 300 K, in fΩ m²", "methods_and_checks": ["Landauer transmission from plane-wave DFT, in r²SCAN, PBEsol, LAK (the meta-GGA of Lebeda, Aschebrock and Kümmel) and PBEsol+SOC (with spin–orbit coupling), across one flat, ordered boundary that r²SCAN relaxed from potentials' proposals. The resistance leaves out the perfect crystals' ballistic one. This method missed its lab check. As a share of what measured polycrystals show for each boundary crossed, which is itself uncertain by up to twofold, the median resistance of clean coincidence boundaries was about 90% in Al, 20% in Cu and 20% in Ni. Against less certain measurements it was about 50% in Au and 80% in Mo. Aluminium's coherent twin resisted 9 times as much as in its one measurement, in each of two programs. Earlier studies by this method missed too, as real boundaries in bulk metals resisted more than the calculated ones."], "members": [{"member": "Σ73 (981)[-111] symmetric tilt boundary, at 11.6°", "r²SCAN": 0.853, "PBEsol": 0.78, "LAK": 1.04, "PBEsol+SOC": 0.876}, {"member": "Σ57 (871)[-111] symmetric tilt boundary, at 13.2°", "r²SCAN": 1.04, "PBEsol": 0.932, "LAK": 1.28, "PBEsol+SOC": 1.05}, {"member": "Σ43 (761)[-111] symmetric tilt boundary, at 15.2°", "r²SCAN": 1.03, "PBEsol": 0.949, "LAK": 1.25, "PBEsol+SOC": 1.14}, {"member": "Σ31 (651)[-111] symmetric tilt boundary, at 17.9°", "note": "In the transmission's longer slab r²SCAN leaves a force of 0.10 eV/Å on a relaxed atom.", "r²SCAN": 1.11, "PBEsol": 1.0, "LAK": 1.36, "PBEsol+SOC": 1.17}, {"member": "Σ21 (541)[-111] symmetric tilt boundary, at 21.8°", "note": "In the transmission's longer slab r²SCAN leaves a force of 0.12 eV/Å on a relaxed atom.", "r²SCAN": 1.33, "PBEsol": 1.19, "LAK": 1.61, "PBEsol+SOC": 1.38}, {"member": "Σ67 (972)[-111] symmetric tilt boundary, at 24.4°", "note": "In the transmission's longer slab r²SCAN leaves a force of 0.11 eV/Å on a relaxed atom.", "r²SCAN": 1.32, "PBEsol": 1.19, "LAK": 1.59, "PBEsol+SOC": 1.42}, {"member": "Σ13 (431)[-111] symmetric tilt boundary, at 27.8°", "note": "In the transmission's longer slab r²SCAN leaves a force of 0.11 eV/Å on a relaxed atom.", "r²SCAN": 1.48, "PBEsol": 1.32, "LAK": 1.89, "PBEsol+SOC": 1.55}, {"member": "Σ39 (752)[-111] symmetric tilt boundary, at 32.2°", "r²SCAN": 1.36, "PBEsol": 1.23, "LAK": 1.7, "PBEsol+SOC": 1.44}, {"member": "Σ79 (10 7 3)[-111] symmetric tilt boundary, at 34.0°", "note": "In the transmission's longer slab r²SCAN leaves a force of 0.12 eV/Å on a relaxed atom.", "r²SCAN": 1.31, "PBEsol": 1.2, "LAK": 1.56, "PBEsol+SOC": 1.4}, {"member": "Σ7 (321)[-111] symmetric tilt boundary, at 38.2°", "r²SCAN": 1.17, "PBEsol": 1.09, "LAK": 1.36, "PBEsol+SOC": 1.28}, {"member": "Σ49 (853)[-111] symmetric tilt boundary, at 43.6°", "note": "In the transmission's longer slab r²SCAN leaves a force of 0.12 eV/Å on a relaxed atom.", "r²SCAN": 1.25, "PBEsol": 1.17, "LAK": 1.46, "PBEsol+SOC": 1.36}, {"member": "Σ19 (532)[-111] symmetric tilt boundary, at 46.8°", "r²SCAN": 1.18, "PBEsol": 1.11, "LAK": 1.34, "PBEsol+SOC": 1.31}, {"member": "Σ37 (743)[-111] symmetric tilt boundary, at 50.6°", "note": "The bicrystal in which it was searched was distorted even in its grains' middles, so thicker grains may have another form. In the transmission's longer slab r²SCAN leaves a force of 0.11 eV/Å on a relaxed atom.", "r²SCAN": 1.18, "PBEsol": 1.11, "LAK": 1.36, "PBEsol+SOC": 1.31}, {"member": "Σ61 (954)[-111] symmetric tilt boundary, at 52.7°", "note": "In the transmission's longer slab r²SCAN leaves a force of 0.12 eV/Å on a relaxed atom.", "r²SCAN": 1.15, "PBEsol": 1.08, "LAK": 1.34, "PBEsol+SOC": 1.29}, {"member": "Σ3 (112)[1-10] symmetric tilt boundary, at 60°", "note": "In the transmission's longer slab r²SCAN leaves a force of 0.10 eV/Å on a relaxed atom.", "r²SCAN": 0.989, "PBEsol": 0.96, "LAK": 1.1, "PBEsol+SOC": 1.19}], "agreement": {"margin": 0.02, "all methods": {"on_each_member's_sign": {"agree": 15, "disagree": 0}, "on_each_pair's_order": {"agree": 85, "disagree": 3, "too_close_to_tell": 17}}, "PBEsol against r²SCAN": {"on_each_member's_sign": {"agree": 15, "disagree": 0}, "on_each_pair's_order": {"agree": 93, "disagree": 1, "too_close_to_tell": 11}, "mean_difference": -0.0961, "mean_absolute_difference_as_percent_of_the_mean_size": 8.1, "mean_absolute_difference_in_changes_between_members_as_percent_of_their_mean_size": 20.7}, "LAK against r²SCAN": {"on_each_member's_sign": {"agree": 15, "disagree": 0}, "on_each_pair's_order": {"agree": 91, "disagree": 0, "too_close_to_tell": 14}, "mean_difference": 0.233, "mean_absolute_difference_as_percent_of_the_mean_size": 19.6, "mean_absolute_difference_in_changes_between_members_as_percent_of_their_mean_size": 43.2}, "PBEsol+SOC against r²SCAN": {"on_each_member's_sign": {"agree": 15, "disagree": 0}, "on_each_pair's_order": {"agree": 90, "disagree": 2, "too_close_to_tell": 13}, "mean_difference": 0.0943, "mean_absolute_difference_as_percent_of_the_mean_size": 8.0, "mean_absolute_difference_in_changes_between_members_as_percent_of_their_mean_size": 29.1}}}]}